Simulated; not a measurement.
{"formula": "ZnC2O4", "space_group": "P2_1/c", "property": "point defect", "of": {"defect": "interstitial H"}, "method": {"name": "DD-RSH-CAM supercell at one k-point, with the atoms held where r²SCAN left them after a search in PBEsol, and corrected for its size", "program": "VASP 6.6.1, with our DFT code for the band gap and the permittivities, and pydefect 0.10.1 for the correction", "known_error": "Hydrogen's levels were 0.13 eV from measured ones on average in eight semiconductors, though in wide gaps it came out deep where a shallow state is also seen."}, "notes": ["Charges from +1 to −1 were calculated, in a supercell of 84 atoms whose images lie 10.2 Å apart. There, at one mean-value k-point, away from Γ, VASP relaxed 15 defect structures with PBEsol, and then, with r²SCAN, the best at each charge that the defect held. A relaxation stops, often at its first step in the second functional, once it is predicted to gain under 4 meV more in the first or 8 meV in the second, and that gain is counted. One that runs out of steps may have up to 50 meV left. The size correction (after Kumagai and Oba) uses a static permittivity of 7 to 24 by axis.", "Only its likeliest places were calculated, so a lower one may have been missed. Only the nearest neighbours are listed, so longer bonds may be left out.", "In our tests on nine oxides of Zn, Cd or main-group metals, DD-RSH-CAM's gap was always wider than the measured one, by 0.7 eV on average. So this gap may be too wide, and levels may lie nearer one edge or both than is given.", "The remaining notes are on the crystal's structure and ground state.", "The gap in r²SCAN is typically 20 to 30% too narrow, by our tests."], "caution": "Some of these results are doubtful; see the notes after them.", "structure": {"cell": {"a": 5.331, "b": 5.118, "c": 6.132, "beta": 119.68}, "sites": [["Zn", "2a", 0, 0, 0], ["C", "4e", 0.4554, 0.1182, 0.9101], ["O", "4e", 0.2015, 0.2029, 0.8223], ["O", "4e", 0.3574, 0.7099, 0.6351]], "relaxed_in": "r²SCAN", "starting_structure": "a calculated one from the Materials Project"}, "values": {"host_band_gap_eV": 7.78, "stable_charges": [1, -1], "transition_levels": [{"charges": "+1/-1", "above_valence_band_eV": 4.94, "below_conduction_band_eV": 2.85}]}, "ground_state": {"method": "r²SCAN", "program": "our DFT code", "energy_above_hull_meV_per_atom": 81, "magnetic_order": "none"}, "notes_on_the_results": {"notes": ["VASP then ran DD-RSH-CAM on three of the defect's structures and on the perfect cell, with the atoms held. Those are the states that were stable in r²SCAN or might become so, and the hybrid hasn't tested any other charge. The valence-band top is the perfect cell's highest level, moved by r²SCAN's step from its k-point to the true top, and the gap of 7.8 eV is DD-RSH-CAM's by our DFT code. DD-RSH-CAM's share of exact exchange falls from 100% at short range to 33% at long range, which is the inverse of the crystal's electronic permittivity, and is half way between at 0.3 Å.", "As the Fermi level rises through the gap, the defect's charge goes from +1 to −1. (+1/−1) lies 4.94 eV above the valence-band top and 2.85 eV below the conduction-band bottom. It takes more than one electron at once (negative U), and there the charge 0 lies 0.31 eV higher.", "Counting from the valence-band top, the study from r²SCAN's energies, in HSE06's gap of 5.2 eV, has (+1/−1) at 3.19 eV. That puts (+1/−1) 1.99 eV below HSE06's conduction-band bottom.", "At a charge of +1, it has 1 O at 1.02 Å. At a charge of −1, it has 1 C at 1.10 Å.", "At a charge of −1, DD-RSH-CAM leaves a force of 1.2 eV/Å, net of any in the perfect cell, on an atom, so that state might gain up to some tenths of an eV by relaxing."]}, "run_times": {"this_property": ["Our DFT code, r²SCAN DFPT permittivity and Born charges with their ground state (14 atoms, 72 k-points, further k-points of its own for the field's response): 8 s on 16 vCPUs (AMD EPYC).", "Our DFT code, RPA@r²SCAN dielectric matrix at one q-point with its ground state (14 atoms, 4 k-points, 1,305 empty bands, 150 eV screening cutoff): 30 s on 16 vCPUs (Intel Xeon).", "Our DFT code, DD-RSH-CAM single point (14 atoms, 36 k-points): 27 s on 16 vCPUs (AMD EPYC).", "Our DFT code, DD-RSH-CAM's screened stand-in single point with band energies (14 atoms, 36 k-points, bands at 1 k-point): 22 s on 16 vCPUs (AMD EPYC).", "Our DFT code, r²SCAN single point (14 atoms, 72 k-points): 7 s on 4 vCPUs (AMD EPYC).", "Our DFT code, HSE06 single point with band energies (14 atoms, 36 k-points, bands at 1 k-point): 26 s on 16 vCPUs (AMD EPYC).", "Our DFT code, r²SCAN single point with band energies (14 atoms, 144 k-points, bands at 4 k-points): 10 s on 4 vCPUs (AMD EPYC).", "Our DFT code, r²SCAN DFPT Γ-point phonons, permittivity and Born charges with their ground state (14 atoms, 72 k-points, further k-points of its own for the field's response): 23 s on 16 vCPUs (AMD EPYC).", "pydefect, finite-size charge corrections, 18 runs: 2 to 3 s each on 4 vCPUs, summing to 44 s.", "Its runs, timed or not, include those on the perfect crystal, and the semilocal search for the defect's structures."]}}